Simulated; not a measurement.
{"formula": "Y12Ni6Bi", "space_group": "Im-3", "property": "orbital make-up of the electronic states", "method": {"name": "r²SCAN, with Löwdin's projections of the states", "program": "our DFT code", "known_error": "In our tests on 61 crystals, our DFT code and VASP agreed within 0.05 eV on a centre and 1 point on a share nine times in ten, but another choice of orbitals often changes a share by 10 to 60% of itself, and typically moves a centre by 0.1 eV, or by 0.3 for an early metal's d and 0.7 for a metal's p."}, "notes": ["Our DFT code projects the states on free atoms' orbitals, made orthogonal by Löwdin's method, and our own script averages over energy, so counts and shares are approximate.", "A shell's centre is the mean energy of the middle 80% of its filled states, over all its element's atoms, and its marks are the means around their 10% and 90% points. Its count includes its share of the bonds, so a formally empty shell has one too.", "Energies are from the Fermi level, and states are counted down to −12 eV, or −17 for Y 4d, Bi 6s and Bi 6p. A shell may have gaps between its marks, so its centre is a mean and needn't be a level. Weight in a distant band can pull a mark far out, and the centre too.", "Densities of states are of both spins, and are converged to about 5%, except beside narrow peaks and in dips. Those at the Fermi level are averaged over about 0.1 eV, so beside a steep edge they take in its tail.", "The rest of the states lies in shells that aren't named, such as most elements' outer s, or in no orbital, as between the atoms. Most metals' empty p shells aren't projected on, so their neighbours' counts and shares take in part of that weight.", "The d shell of Y is wide enough to take in part of the neighbours' states, so its weight in the filled states and at the Fermi level can be too high.", "These states are calculated without spin–orbit coupling, which would split Bi 6p."], "caution": "The crystal's structure or ground state is in some doubt; see the notes after the results.", "structure": {"cell": {"a": 9.775}, "sites": [["Y", "24g", 0, 0.1899, 0.3076], ["Ni", "12e", 0.1204, 0, 0.5], ["Bi", "2a", 0, 0, 0]], "relaxed_in": "r²SCAN", "starting_structure": "a calculated one from the Alexandria database"}, "values": {"filled_shells": {"Y 4d": {"electrons_per_atom": 2.1, "centre_eV": -1.59, "lower_mark_eV": -3.3, "upper_mark_eV": -0.2}, "Ni 3d": {"electrons_per_atom": 8.9, "centre_eV": -2.04, "lower_mark_eV": -2.8, "upper_mark_eV": -1.2}, "Bi 6s": {"electrons_per_atom": 1.6, "centre_eV": -11.35, "lower_mark_eV": -11.4, "upper_mark_eV": -10.3}, "Bi 6p": {"electrons_per_atom": 3.9, "centre_eV": -2.99, "lower_mark_eV": -3.9, "upper_mark_eV": -1.3}}, "states_at_the_fermi_level_per_eV_per_atom": 0.87, "mean_states_per_eV_per_atom_in_ranges_from_the_fermi_level": {"−1.5 to 0 eV": 0.87, "−0.3 to 0 eV": 1.04, "0 to 0.3 eV": 0.56, "0 to 1.5 eV": 0.98}, "shares_at_the_fermi_level_percent": {"Y 4d": 63, "Ni 3d": 17, "Bi 6p": 2, "the rest": 19}, "states_at_the_fermi_level_per_eV_per_atom_of_its_element": {"Y 4d": 0.86, "Ni 3d": 0.46, "Bi 6s": 0.046, "Bi 6p": 0.26}}, "ground_state": {"method": "r²SCAN", "program": "our DFT code", "energy_above_hull_meV_per_atom": 0, "magnetic_order": "ferromagnetic", "kind_of_order_is_decided_in_this_method": false}, "notes_on_the_results": {"notes": ["Within 1.5 eV of the Fermi level the density of states, per eV and atom and averaged over about 0.1 eV, is highest (1.69) at the lower end of that range. Within 1.5 eV of the Fermi level it is lowest (0.26) at +0.30 eV.", "The remaining notes are on the crystal's structure and ground state.", "The magnetic order is undecided, since the lowest states are too close to rank with confidence. DFT often gives a metal weak moments that the real one lacks, so this one's may not be real."]}, "run_times": {"this_property": ["Our DFT code, r²SCAN single point with density of states (19 atoms, 5×5×5 k-mesh, 10×10×10 k-mesh for the density of states, spin-polarised): 86 s on 16 vCPUs (AMD EPYC)."]}}